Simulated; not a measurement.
{"subject": "Diffusion of one Ag adatom on Ni(100)", "series": ["Adatoms on Ni(100), in which the adatom changes", "Ag adatoms on metals' fcc (100) faces, in which the substrate's metal changes"], "substrate": "The cell has Ni₈₀ and one adatom, in 10.05 × 10.05 Å at 90°, and is 23.0 Å high. It was cut from the fcc crystal (a = 3.554 Å in RPBE), with close-packed rows along x, and its lowest 32 atoms are held. In RPBE the slab's moments of over 0.3 μB are all parallel. The clean slab was relaxed in each semilocal method, also from one random shake, which found nothing lower by over 0.02 eV. No other reconstruction was tried, whatever the real face does.", "method": {"RPBE": "Plane-wave PAW in the DFT code, with a cutoff of 420 eV (the middle of a smooth one), 3 × 3 k-points centred on Γ, Gaussian smearing of 0.15 eV extrapolated to zero, and a dipole correction. Spin is collinear, with a free moment. Each site and saddle is converged to 0.03 eV/Å on DFT's own forces, and each saddle's DFT curvature along its path is negative or nearly zero, unless a doubt says otherwise. Forces had an SCF tolerance of 1e-6 eV an atom, which is looser than the default. Each energy had the default, and the program's search for lower electronic states. In a magnetic slab that search keeps the order of the slab's moments.", "r²SCAN+rVV10": "Converged in the same way at its own lattice constant (-2.5%), with a cutoff of 510 eV. Its points began at RPBE's, and it had no search of its own for other sites or paths.", "search": "The learned potential PET-OMat-S v1.0.0, corrected to this case's 8 RPBE points, proposed the structures. From 5 unlike places it found 1 site and traced 1 path between sites, and 2 exchanges with one surface atom, of which DFT followed the lowest if it came within about 0.6 eV of the hops. Every energy here is DFT's, but which sites a saddle joins, and the stability of each point in other directions, rest on that corrected potential. An exchange that DFT didn't follow can still end far below the adatom's lowest site.", "left_out": "The energies have no zero-point or thermal part, and no spin–orbit coupling. The cell is neutral, and the surface has no defects but those named."}, "known_errors": ["Against 87 measured barriers on flat faces, mostly of metals, r²SCAN+rVV10's median error is 26% (0.08 eV), more often too high than too low, which misses our mark of 20%. Between cases that share an adatom or a substrate and differ by over 0.1 eV, it has the right order in 169 of 186 pairs, with a mean error of 47% of the mean difference. The measurements have errors too, and those of different laboratories sometimes differ severalfold. On the 67 that all three have, the median errors are 25% in r²SCAN+rVV10, 26% in PBEsol and 19% in RPBE.", "Against 26 measured adsorption energies of metal atoms, nearly all on metals, r²SCAN+rVV10's median error is 26% (0.53 eV; always guessing the measured median gives 15%), and it binds too strongly in 21. That misses our mark of 10%.", "A harder search from other starts, begun on another potential, was made for 24 random cases of this sort. It changed none of 31 barriers by over 0.03 eV, and 2 more had a value in only one of the searches. Rearranged structures are only met by chance, and it met one over 0.1 eV below the usual search's lowest in 1 of those cases. In one its lowest site was 1.6 eV (20%) higher.", "In 15 random cases on flat metals, two more layers with a finer k-mesh and more vacuum changed barriers by a mean of 0.01 eV (2% of their mean size) and at most 0.03 eV, and adsorption energies by a mean of 0.04 eV (1% or less of their mean size) and at most 0.14 eV. In 1 case the larger cell gave no barrier. In one more the two cells' lowest sites were unlike structures, 2.8 eV apart.", "In 11 random cases on flat metals, a wider cell changed barriers by a mean of 0.01 eV (3% of their mean size) and at most 0.07 eV, and adsorption energies by a mean of 0.04 eV (1% of their mean size) and at most 0.11 eV. In one more the two cells' lowest sites were unlike structures, 1.1 eV apart."], "meanings": "An adsorption energy is from the clean slab and the free atom, and is negative where the atom binds. A barrier for hopping is the highest saddle on the lowest route that was found from the adatom's lowest site to a copy of it, less that site's energy. A structure counts as rearranged, and not as a site, if an atom of the slab has left its place, or if the adatom lies over 2 Å below where it would touch the slab from above (by covalent radii).", "energies_eV": {"barrier for hopping, in the easiest direction": {"RPBE": 0.317, "r²SCAN+rVV10": 0.413}, "adsorption energy": {"RPBE": -2.133, "r²SCAN+rVV10": -3.096}}, "rates_per_second": {"about": "At 25, 100, 250 and 400 °C, for crossing one copy of that saddle from the site that its barrier counts from, by transition-state theory with no tunnelling or recrossing. Every method takes RPBE's prefactors, which treat the adatom alone, on a held slab, as a quantum harmonic oscillator. The prefactors haven't been checked against measurements, and an error of 0.1 eV in a barrier changes a rate 49-fold at 25 °C and 5.6-fold at 400 °C.", "hopping, in the easiest direction": {"prefactor": "1.9e12, 1.9e12, 1.9e12, 1.9e12 (from vibrations of 2.0, 2.0 and 3.5 THz at the site, and 1.9 and 3.6 THz across the saddle)", "RPBE": "8.4e6, 1.0e8, 1.7e9, 8.1e9", "r²SCAN+rVV10": "2.0e5, 5.1e6, 2.0e8, 1.6e9"}}, "routes_in_RPBE": {"barrier for hopping, in the easiest direction": "Routes of this height span the whole plane. On the corrected potential one of them has 1 move, of 2.5 Å, and advances by (2.5, 0.0) Å."}, "sites_and_saddles_in_RPBE": {"lowest site": {"place": "a fourfold hollow", "nearest_neighbours_A": "1 Ni at 2.66, 2 Ni at 2.67, 1 Ni at 2.68", "height_over_the_clean_slab's_outermost_atom_A": 1.98, "most_displaced_atom_of_the_slab": "Ni, by 0.03 Å", "adatom's_Bader_charge_e": -0.01, "adatom's_Hirshfeld_moment_muB_along_the_top_layer's": -0.02, "change_in_the_work_function_eV": -0.35, "atoms_around_the_adatom_A": "Ag 0.00 0.00 0.00; Ni 1.27 1.26 -1.97; Ni -1.28 1.26 -1.97; Ni 1.27 -1.29 -1.97; Ni -1.28 -1.29 -1.97; Ni -0.01 -0.01 -3.68"}, "saddle of the hop": {"energy_over_the_lowest_site_eV": 0.317, "place": "a bridge", "nearest_neighbours_A": "2 Ni at 2.56", "height_over_the_clean_slab's_outermost_atom_A": 2.17, "most_displaced_atom_of_the_slab": "Ni, by 0.05 Å", "adatom's_Bader_charge_e": 0.03, "adatom's_Hirshfeld_moment_muB_along_the_top_layer's": -0.02, "change_in_the_work_function_eV": -0.41, "adatom's_rough_share_of_the_motion_along_the_path": 0.97, "atoms_around_the_adatom_A": "Ag 0.00 0.00 0.00; Ni -1.29 0.00 -2.21; Ni 1.30 0.00 -2.21; Ni -1.25 2.50 -2.15; Ni -1.25 -2.50 -2.15; Ni 1.26 2.50 -2.15; Ni 1.26 -2.50 -2.15; Ni 0.01 1.26 -3.90; Ni 0.01 -1.26 -3.90"}}, "clean_surface": {"work_function_eV": {"RPBE": 4.72, "r²SCAN+rVV10": 5.06}, "top_layer's_d_band_centre_from_the_Fermi_level_eV": {"RPBE": {"Ni": -1.35}}, "largest_Hirshfeld_moment_of_an_atom_muB": {"RPBE": 0.75, "r²SCAN+rVV10": 0.79}}, "free_atom": {"moment_muB": {"RPBE": 1.0, "r²SCAN+rVV10": 1.0}}, "run_times": ["r²SCAN+rVV10 relaxation of a bulk metal in the DFT code (1 atoms): 9 s on 8 vCPUs (AMD EPYC).", "r²SCAN+rVV10 relaxation of a clean slab (80 atoms): 512 s on 16 vCPUs (AMD EPYC).", "RPBE relaxation of a bulk metal in the DFT code (1 atoms): 8 s on 8 vCPUs (AMD EPYC).", "RPBE relaxation of a clean slab, 2 runs (80 atoms): 27 to 224 s each on 16 vCPUs (AMD EPYC).", "search for sites and paths on the learned potential PET-OMat-S v1.0.0 (81 atoms): 52 s on 8 vCPUs (Intel Xeon).", "RPBE single points that steer the search in the DFT code, 2 runs (81 atoms): 12 to 17 s each on one H100.", "search for sites and paths on the learned potential PET-OMat-S v1.0.0, corrected to the DFT points so far, 2 runs (81 atoms): 93 to 118 s each on 8 vCPUs (AMD EPYC, Intel Xeon).", "RPBE points that settle a minimum, and its search for lower states, in the DFT code (81 atoms): 37 s on one H100.", "RPBE points that settle a saddle, and its search for lower states, in the DFT code (81 atoms): 31 s on one H100.", "RPBE single point of a clean slab, with the search for lower states, in the DFT code (80 atoms): 217 s on 16 vCPUs (AMD EPYC).", "RPBE states of a free atom in the DFT code (1 atoms): 10 s on 8 vCPUs (AMD EPYC).", "RPBE single points for the adatom's vibrations in the DFT code, 2 runs (81 atoms): 27 to 30 s each on one H100.", "r²SCAN+rVV10 single point of a clean slab, with the search for lower states, in the DFT code (80 atoms): 424 s on 16 vCPUs (AMD EPYC).", "r²SCAN+rVV10 states of a free atom in the DFT code (1 atoms): 31 s on 8 vCPUs (AMD EPYC).", "r²SCAN+rVV10 points that settle a minimum, and its search for lower states, in the DFT code (81 atoms): 53 s on one H100.", "r²SCAN+rVV10 points that settle a saddle, and its search for lower states, in the DFT code (81 atoms): 50 s on one H100."]}